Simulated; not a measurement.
{"formula": "LaRuPF", "space_group": "P4/nmm", "property": "plasma frequency and Fermi velocity", "method": {"name": "r²SCAN", "program": "The DFT code and BoltzTraP2 26.3.1", "known_error": "In our tests on 28 metals, its plasma frequencies missed the measured ones by 13% in the median and were mostly too high, most of all in the magnets Fe and FeSn, at 1.7 and 2.6 times the measured."}, "notes": ["BoltzTraP2 interpolated the bands from 360 irreducible k-points. The sums over the Fermi surface are at 300 K, without spin–orbit coupling. The plasma frequency is Drude's, unscreened. All electrons are taken to have one mean free path λ, which isn't calculated. Correlations that make electrons heavier are left out.", "These are the figures of the magnetic order that is given, and can change much with that order."], "caution": "The crystal's structure or ground state is in some doubt; see the notes after the results.", "structure": {"origin_choice": 2, "cell": {"a": 4.029, "c": 8.427}, "sites": [["La", "2c", 0.25, 0.25, 0.3096], ["Ru", "2a", 0.75, 0.25, 0], ["P", "2c", 0.25, 0.25, 0.859], ["F", "2b", 0.75, 0.25, 0.5]], "relaxed_in": "r²SCAN", "starting_structure": "a calculated one from the Alexandria database"}, "values": {"plasma_frequency_eV": 2.54, "rms_fermi_velocity_1e5_m_per_s": 2.83, "resistivity_times_mean_free_path_1e-16_ohm_m2": 24.3, "lowest_plasma_frequency_eV": 1.14, "highest_plasma_frequency_eV": 3.0, "resistivity_times_mean_free_path_along_best_axis_1e-16_ohm_m2": 18.2, "resistivity_times_mean_free_path_along_worst_axis_1e-16_ohm_m2": 73.5, "spin_polarisation_of_current_percent": 7}, "ground_state": {"method": "r²SCAN", "program": "dft", "energy_above_hull_meV_per_atom": 0, "magnetic_order": "ferromagnetic", "kind_of_order_is_decided_in_this_method": false}, "notes_on_the_results": {"notes": ["The plasma frequency is 3.00 eV in the ab plane and 1.14 along c, with a root mean square of 2.54.", "The resistivity times λ is 18.2 × 10⁻¹⁶ Ω m² in the ab plane and 73.5 along c, with a harmonic mean of 24.3.", "The mean plasma frequency is 1.85 eV for the majority spin and 1.73 eV for the minority spin, which add in squares. In these sums the two spins have 0.31 and 0.22 states per eV and atom, with root-mean-square velocities of 2.71 and 2.99 × 10⁵ m/s. With one relaxation time, the current's spin polarisation is 7%, in favour of the majority spin.", "The remaining notes are on the crystal's structure and ground state.", "The magnetic order is undecided, since the lowest states are too close to rank with confidence. DFT often gives a metal weak moments that the real one lacks, so this one's may not be real."]}, "run_times": {"this_property": ["r²SCAN single point with band energies, 5 runs (8 atoms, 648 k-points, spin-polarised): from 13 s (bands at 147 k-points) to 20 s (bands at 320 k-points) on 16 vCPUs (AMD EPYC), summing to 83 s.", "BoltzTraP2, band interpolation and Boltzmann transport, 3 runs (8 atoms, 9 bands): from 3 s (65 irreducible k-points) to 5 s (360 irreducible k-points) on 4 vCPUs (AMD EPYC), summing to 11 s.", "Together these used 23 vCPU-minutes."]}}